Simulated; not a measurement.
{"formula": "LaNiIr", "space_group": "C2/m", "property": "plasma frequency and Fermi velocity", "method": {"name": "r²SCAN", "program": "The DFT code and BoltzTraP2 26.3.1", "known_error": "In our tests on 28 metals, its plasma frequencies missed the measured ones by 13% in the median and were mostly too high, most of all in the magnets Fe and FeSn, at 1.7 and 2.6 times the measured."}, "notes": ["BoltzTraP2 interpolated the bands from 3935 irreducible k-points. The sums over the Fermi surface are at 300 K, without spin–orbit coupling. The plasma frequency is Drude's, unscreened. All electrons are taken to have one mean free path λ, which isn't calculated. Correlations that make electrons heavier are left out."], "structure": {"cell": {"a": 9.761, "b": 4.251, "c": 5.496, "beta": 97.65}, "sites": [["La", "4i", 0.3002, 0, 0.2616], ["Ni", "4i", 0.4347, 0, 0.7759], ["Ir", "2a", 0, 0, 0], ["Ir", "2c", 0, 0, 0.5]], "relaxed_in": "r²SCAN", "starting_structure": "a calculated one from the Alexandria database"}, "values": {"plasma_frequency_eV": 2.84, "rms_fermi_velocity_1e5_m_per_s": 3.75, "resistivity_times_mean_free_path_1e-16_ohm_m2": 25.1, "lowest_plasma_frequency_eV": 1.98, "highest_plasma_frequency_eV": 3.35, "resistivity_times_mean_free_path_along_best_axis_1e-16_ohm_m2": 18.0, "resistivity_times_mean_free_path_along_worst_axis_1e-16_ohm_m2": 44.9}, "ground_state": {"method": "r²SCAN", "program": "dft", "energy_above_hull_meV_per_atom": 80, "magnetic_order": "none"}, "notes_on_the_results": {"notes": ["The plasma frequency is 3.35 eV at 10° from c, 3.02 along b and 1.98 at 10° from the normal to the bc plane, with a root mean square of 2.84. On their own k-mesh, these sums have 0.41 states per eV and atom at the Fermi level.", "The resistivity times λ is 18.0 × 10⁻¹⁶ Ω m² at 9° from c, 24.1 along b and 44.9 at 9° from the normal to the bc plane, with a harmonic mean of 25.1.", "The remaining notes are on the crystal's structure and ground state.", "Another structure of this formula, one from Alexandria in space group Imma, lies 74 meV per atom below the crystal."]}, "run_times": {"this_property": ["r²SCAN single point with band energies (6 atoms, 400 k-points, bands at 186 k-points): 31 s on 4 vCPUs (Intel Xeon).", "r²SCAN single point with band energies, 8 runs (6 atoms, 400 k-points): from 14 s (bands at 550 k-points) to 30 s (bands at 1,311 k-points) on 16 vCPUs, summing to 2.7 min.", "BoltzTraP2, band interpolation and Boltzmann transport, 3 runs (6 atoms, 5 bands): from 4 s (186 irreducible k-points) to 9 s (1,411 irreducible k-points) on 4 vCPUs (AMD EPYC), summing to 18 s.", "BoltzTraP2, band interpolation and Boltzmann transport (6 atoms, 5 bands, 3,935 irreducible k-points): 36 s on 32 vCPUs (AMD EPYC).", "Together these used 65 vCPU-minutes."]}}